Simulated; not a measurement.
{"title": "Electromigration: the electrons' wind on dissolved Mg as it jumps into a vacancy of Rh", "method": "Plane-wave PAW DFT, at 570 eV with a Fermi–Dirac smearing of 0.1 eV and no spin–orbit coupling, in a cell of 64 sites at the cold lattice. r²SCAN relaxed this named jump's ends, from shaken starts, and its path, by a nudged elastic band of five images, and searched its start and top for lower electronic states. Other routes through the crystal weren't searched here. On a spline through that band, and with no further relaxation, 9 images (half of them by symmetry) gave self-consistent Hamiltonians on 5×5×5 k-points, which the program projected on s, p and d orbitals on 2×2×2. The highest energy is that of a parabola through the top three. The wind is from our own script, and not from that program. It sets each Hamiltonian into the infinite crystal, solves for the scattered waves at the Fermi level (broadened by 0.06 eV) to all orders, fills them as a current would with one relaxation time for all, and sums their work on the atom and its yielding neighbours. Between images it interpolates the Hamiltonians by a cubic, and takes more points of that wherever the force peaks. PBEsol, RPBE and LAK take the same path, scaled to each one's own volume of the crystal, and start from the same spin state. This is a jump in the bulk, whereas atoms in a thin line mostly move along its boundaries and faces. LAK's energies aren't given.", "our tests": "From cells of 64 sites to ones of 108 or 125, r²SCAN's K changed by 1 to 11% for the own atoms of Al, Cu and Mo, by 9 µΩ·cm (over half of a value near zero) for Rh's, and by 40% for Ni in NiAl. From about 100 sites to twice as many, it changed by 7% for that jump and by 4% for one of Al in CuAl2. Twice as many images changed it by 2% or less for Mn in Cu and Nb in Al3Nb, by 3 and 12 µΩ·cm (17% and nearly all, of values near zero) for Ir in IrAl and Rh in RhSi, and by 6 to 48% for Co in Cu, Rh, Ir, W and Co2Si, whose electronic state seems to switch on the way. A band of 11 images changed it by at most 5% in five crooked jumps, and twice the broadening raised Mo's by 11%. On unrelaxed jumps in PBEsol, a rough second route through the program's own linear response gave the force at the top within about 15% in Cu and Al and 35% in Mo. The single relaxation time is untested, and matters most where electrons and holes nearly cancel.", "lab check": "This method missed its lab check. Against 14 firmly measured effective charges times resistivities, nearly all in noble or simple metals, the main method had the wrong sign in 1 (sodium, whose cold cell distorted), and erred by a factor of 1.7 on average, with a wrong sign counted as tenfold. Against 14 less certain ones it had the wrong sign in 4, and the factor was 3.3. In transition metals its sign was wrong in 3 of 4. Most measurements include the direct force, and laboratories differ severalfold. We found none for Ru, Mo, Rh, Ir, W or a compound.", "host": {"formula": "Rh", "structure": "fcc", "space group": "Fm-3m (225)", "a, b and c in r²SCAN, Å": [3.802, 3.802, 3.802]}, "jump": {"sites": "from the Rh site to another", "length, Å": 2.69, "in units of a, b and c": [0.0, 0.5, 0.5]}, "result": {"about": "K is the current's work over the whole jump, divided by the jump's length, the charge e and the current density. It's negative where the atom is pushed along the electrons' flow, towards the anode, and K over the metal's resistivity is the wind's part of this jump's effective charge Z*. The field's direct force isn't in it. An element's measured Z* combines all the jumps that carry it through the crystal, and a solute's also has the flow of vacancies around it.", "the wind's coefficient K, in µΩ·cm, for a current along the jump": {"r²SCAN": 26, "PBEsol": 27, "RPBE": 27, "LAK": 23}, "K with the Fermi level 0.05 eV lower and higher, in r²SCAN": [28, 24], "direction": "As calculated, with the current along the jump, the wind pushes it against the electrons' flow in each method, and their range is 16% of their mean. K's real sign may be the opposite, since this method often had the wrong sign against the few, uncertain measurements in transition metals.", "the size of its mean force at 10 MA/cm², in r²SCAN, eV/µm": 0.026, "the highest energy over the start, with no current, eV": {"r²SCAN": 0.58, "PBEsol": 0.6, "RPBE": 0.55}, "rates": {"about": "The common logarithm of (kT/h) exp(−E/kT), per second, for this jump once the vacancy is there, with the highest energy as E. The prefactor is assumed, so it may be a power of ten or two off. In our tests, larger cells changed such barriers by up to 7%, or by up to about 2.5 powers of ten at 105 °C.", "105 °C": {"r²SCAN": 5.2, "PBEsol": 4.9, "RPBE": 5.6}, "400 °C": {"r²SCAN": 8.8, "PBEsol": 8.7, "RPBE": 9.0}}}, "along the path, in r²SCAN": {"the atom's progress along the jump at each image, Å": [0.16, 0.44, 0.73, 1.04, 1.34, 1.65, 1.96, 2.25, 2.53], "energy at each image, eV": [0.0, 0.1, 0.3, 0.5, 0.58, 0.5, 0.3, 0.1, 0.0], "K in each stretch between images, µΩ·cm": [71, 41, 12, -2, -2, 12, 41, 71], "its nearest atoms in r²SCAN, Å": {"at the start": ["4 Rh at 2.67", "2 Rh at 2.70", "4 Rh at 2.78", "1 Rh at 2.83"], "at the top": ["4 Rh at 2.49", "4 Rh at 2.96"]}, "the whole defect's resistivity, µΩ·cm per at.%": {"by our script, with Ziman's formula, along the jump": {"at the start": 4.83, "at the middle image": 5.03}, "at the start, as a mean over directions": {"by that formula": 5.6, "by the program's own solver, in r²SCAN": 5.56}}}, "series": ["The electrons' wind on dissolved Mg in conductors for wiring", "The electrons' wind on atoms that jump 2.69 Å into a vacancy of Rh"], "structures, in r²SCAN": {"crystal": {"primitive vectors, Å": [[0.0, 1.9011, 1.9011], [1.9011, 0.0, 1.9011], [1.9011, 1.9011, 0.0]], "atoms, Å": ["Rh 0 0 0"], "supercell, in primitive vectors": [[4, 0, 0], [0, 4, 0], [0, 0, 4]]}, "the jump's two sites, Å": [[0.0, 0.0, 0.0], [0.0, 1.9011, 1.9011]], "the atom and its nearest at the start, from its first site": ["Mg 0 0.113 0.113", "Rh 1.957 1.925 0.001", "Rh 1.957 0.001 1.924", "Rh -1.957 0.001 1.925", "Rh -1.957 1.925 0.001", "Rh 0 -1.893 1.917", "Rh 0 1.918 -1.893", "Rh -1.905 0.002 -1.902", "Rh 1.906 0.002 -1.902", "Rh -1.905 -1.902 0.002", "Rh 1.906 -1.903 0.001", "Rh 0 -1.89 -1.889", "Rh 0 0.018 3.761", "Rh 0 3.761 0.018", "Rh -3.796 -0.001 -0.002", "Rh 3.796 -0.002 -0.002", "Rh 0 0 -3.783", "Rh 0 -3.783 0"], "the atom and its nearest at the top, from its first site": ["Mg 0 0.95 0.95", "Rh 2.061 1.936 -0.035", "Rh 2.061 -0.035 1.935", "Rh -2.061 -0.034 1.936", "Rh -2.061 1.936 -0.034", "Rh 0 -1.853 1.886", "Rh 0 3.754 0.015", "Rh 0 1.887 -1.853", "Rh 0 0.014 3.754", "Rh -1.881 0.006 -1.862", "Rh 1.881 1.895 3.763", "Rh -1.881 -1.863 0.006", "Rh 1.881 3.764 1.895", "Rh -1.881 1.895 3.764", "Rh 1.881 0.006 -1.863", "Rh 1.881 -1.864 0.006", "Rh -1.881 3.765 1.895", "Rh 0 -1.867 -1.867", "Rh 0 3.768 3.768"]}, "run_times": ["r²SCAN relaxation of the perfect crystal (1 atoms): 4 s on 8 vCPUs (AMD EPYC).", "r²SCAN relaxations and nudged elastic band in the DFT code (63 atoms): 4,890 s on 16 vCPUs (Intel Xeon Platinum 8488C).", "r²SCAN single points along a jump, with their models in local orbitals, in the DFT code (63 atoms): 1,646 s on 16 vCPUs (Intel Xeon Platinum 8488C).", "PBEsol stresses of the perfect crystal, for its volume, in the DFT code (1 atoms): 6 s on 8 vCPUs (AMD EPYC).", "PBEsol single points along a jump, with their models in local orbitals, in the DFT code (63 atoms): 2,047 s on 16 vCPUs (Intel Xeon Platinum 8259CL).", "RPBE stresses of the perfect crystal, for its volume, in the DFT code (1 atoms): 6 s on 8 vCPUs (AMD EPYC).", "RPBE single points along a jump, with their models in local orbitals, in the DFT code (63 atoms): 521 s on 16 vCPUs (AMD EPYC 9R45).", "LAK stresses of the perfect crystal, for its volume, in the DFT code (1 atoms): 7 s on 8 vCPUs (AMD EPYC).", "LAK single points along a jump, with their models in local orbitals, in the DFT code (63 atoms): 880 s on 16 vCPUs (Intel Xeon).", "r²SCAN residual resistivity in the DFT code (63 atoms): 283 s on 16 vCPUs (Intel Xeon Platinum 8488C)."]}